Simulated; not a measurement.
{"formula": "NiPd4Ag", "space_group": "P4/mmm", "property": "magnetic ground state among collinear orders", "method": {"name": "r²SCAN", "program": "dft", "known_error": "On metals of V to Ni other than oxides and halides in our tests, it told rightly whether a magnet has a net moment or is an antiferromagnet in 82 of 96, made strong magnets' net moments 14% too large on average, and gave moments to 13 of 22 that have no magnetic order. Its competing phases and elements may have used any of our builds. Put on one zero, their energies agreed within 0.13 meV per atom in nine of ten, but about one magnetic run in fifty ended in another state."}, "notes": ["The moments are spins alone, and a site's is that within a sphere whose radius is about 0.4 of its atom's shortest bond.", "A label such as Pd1 counts that element's sites, in the structure's order.", "Moments that are too large can reverse the polarisation's sign, as they do in iron.", "In our tests r²SCAN made most magnetic metals' net moments too large, a few by over half. A weak moment can be several times too large, and even a large one may not be real."], "caution": "Some of these results are doubtful; see the notes after them.", "structure": {"cell": {"a": 2.775, "c": 11.398}, "sites": [["Ni", "1a", 0, 0, 0], ["Pd", "2g", 0, 0, 0.3192], ["Pd", "2h", 0.5, 0.5, 0.1454], ["Ag", "1d", 0.5, 0.5, 0.5]], "relaxed_in": "r²SCAN", "starting_structure": "a calculated one from the Alexandria database"}, "values": {"magnetic_order": "ferromagnetic", "kind_of_order_is_decided_in_this_method": false, "net_moment_μB_per_formula_unit": 1.8, "magnetisation_T": 0.24, "site_moments_μB": {"Ni": 1.11, "Pd1": 0.1, "Pd2": 0.3}, "spin_polarisation_at_fermi_level_percent": -45, "list_of_orders": [{"order": "spins opposed in none of the Ni–Ni pairs at 2.77 Å and all at 11.40 Å", "energy_meV_per_magnetic_atom": -6.2}, {"order": "spins opposed in none of the Ni–Ni pairs at 2.77 Å and half at 11.40 Å", "energy_meV_per_magnetic_atom": -0.6}, {"order": "parallel spins", "energy_meV_per_magnetic_atom": 0}, {"order": "spins opposed in 1/4 of the Ni–Ni pairs at 2.77 Å and all at 11.40 Å", "energy_meV_per_magnetic_atom": 73}, {"order": "spins opposed in all of the Ni–Ni pairs at 2.77 Å and all at 11.40 Å", "energy_meV_per_magnetic_atom": 86}]}, "ground_state": {"method": "r²SCAN", "program": "dft", "energy_above_hull_meV_per_atom": 6}, "notes_on_the_results": {"notes": ["By their coarse meshes of k-points, the list's energies can be several meV off.", "The polarisation is averaged over about 0.1 eV, and is negative since it favours the minority spin.", "The magnetic order is undecided, since the lowest states are too close to rank with confidence. One of them has opposed spins and no net moment, and the values are for another.", "This is the lowest state found from 11 collinear starts. The list's distances and energies, per Ni, are from rougher runs with fewer k-points, on the structure relaxed from parallel spins. With the full k-points, and relaxed only where that promised a gain, the best other state lies 1.7 meV per Ni higher. The list leaves out further states, from +73 up."]}}